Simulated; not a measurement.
{"formula": "SrSiO3", "space_group": "Pm-3m", "property": "point defect", "of": {"defect": "interstitial Sr"}, "method": {"name": "HSE06 supercell at one k-point, with the atoms held where r²SCAN left them after a search in PBEsol, and corrected for its size", "program": "VASP 6.6.1, with our DFT code for the band gap and the permittivities, and pydefect 0.10.1 for the correction"}, "notes": ["Charges from +2 to 0 were calculated, in a supercell of 80 atoms whose images lie 10.3 Å apart. There, at one mean-value k-point, away from Γ, VASP relaxed seven defect structures with PBEsol, and then, with r²SCAN, the best at each charge that the defect held. A relaxation stops, often at its first step in the second functional, once it is predicted to gain under 4 meV more in the first or 8 meV in the second, and that gain is counted. One that runs out of steps may have up to 50 meV left. The size correction (after Kumagai and Oba) uses a static permittivity of 21.", "Only its likeliest places were calculated, so a lower one may have been missed. Only the nearest neighbours are listed, so longer bonds may be left out.", "The remaining notes are on the crystal's structure and ground state.", "The gap in r²SCAN is typically 20 to 30% too narrow, by our tests."], "caution": "Some of these results are doubtful; see the notes after them.", "values": {"host_band_gap_eV": 4.71, "stable_charges": null, "transition_levels": [{"charges": "+2/0", "above_valence_band_eV": null, "below_conduction_band_eV": null}]}, "structure": {"cell": {"a": 3.658}, "sites": [["Sr", "1a", 0, 0, 0], ["Si", "1b", 0.5, 0.5, 0.5], ["O", "3c", 0, 0.5, 0.5]], "relaxed_in": "r²SCAN", "starting_structure": "a calculated one from the Materials Project"}, "ground_state": {"method": "r²SCAN", "program": "our DFT code", "energy_above_hull_meV_per_atom": 278, "magnetic_order": "none"}, "notes_on_the_results": {"notes": ["VASP then ran HSE06 on four of the defect's structures and on the perfect cell, with the atoms held. Those are the states that were stable in r²SCAN or might become so, and the hybrid hasn't tested any other charge. The valence-band top is the perfect cell's highest level, moved by r²SCAN's step from its k-point to the true top, and the gap of 4.7 eV is HSE06's by our DFT code.", "As the Fermi level rises through the gap, the defect's charge seems to go from +2 to 0. (+2/0) isn't settled: at a charge of +1, the study in r²SCAN, with self-interaction taken out, traps its electron, and the hybrid binds it less than that study does, and by under 0.6 eV if at all, on a structure from that study. Whatever that state's energy, the charges +2 and 0 cross 4.52 eV above the valence-band top and 0.19 eV below the conduction-band bottom. The charge of 0 may not be stable at all, since the state at a charge of +1 may lie lower. No negative state was found to be stable in the gap.", "Counting from the valence-band top, the study from r²SCAN's energies, in the same gap, has (+2/+1) at 4.29 eV; (+1/0) not settled. That study's energy at a charge of +1 isn't plain r²SCAN's, whose self-interaction tends to spread a carrier. The trapped electron's energy is taken from its orbital, as calculated in the same structure without that carrier. Not all of that study's levels are settled.", "At a charge of +2, it has 5 O at 2.13 to 2.43 Å and 1 Sr at 2.32 Å, and one Sr atom has moved 1.2 Å away from it. At a charge of 0, it has 5 O at 2.06 to 2.39 Å and 1 Sr at 2.33 Å, and one Sr atom has moved 1.0 Å away from it.", "With self-interaction taken out, the study in r²SCAN traps an electron 0.42 eV from the conduction-band bottom, at a charge of +1. Methods can differ by half an eV or more on such a carrier, even on one structure.", "No run was made at a negative charge, since the search stops where PBEsol shows no level of the defect's own for more electrons, so such a state isn't ruled out.", "These further numbers aren't settled. A state at a charge of +1 isn't counted, since a carrier is bound less than in r²SCAN with its self-interaction taken out. If it is counted, then by HSE06's own states, at +2, +1 and 0, (+2/+1) lies 0.16 eV inside the conduction band.", "HSE06 often makes so wide a gap too narrow, by a few tenths of an eV or, in the widest, by over 2 eV, so levels may lie further from one edge or both than is given, and one just inside the true gap may be missed.", "The remaining notes are on the crystal's structure and ground state.", "The crystal lies 278 meV per atom above another structure of this formula, a measured one (COD 2006166) in space group C2/c."], "on_the_method": {"known_error": "This sort of defect wasn't checked systematically, but donors' levels deeper than 0.1 eV were 0.3 eV from measured ones on average, and anion vacancies' 0.5 eV."}}, "run_times": {"this_property": ["Our DFT code, r²SCAN single point (5 atoms, 256 k-points): 5 s on 4 vCPUs (Intel Xeon Platinum 8259CL).", "Our DFT code, HSE06 single point with band energies (5 atoms, 5×5×5 k-mesh, bands at 1 k-point): 6 s on 16 vCPUs (AMD EPYC).", "Our DFT code, r²SCAN single point with band energies (5 atoms, 500 k-points, bands at 4 k-points): 5 s on 4 vCPUs (AMD EPYC).", "Our DFT code, r²SCAN DFPT Γ-point phonons, permittivity and Born charges with their ground state (5 atoms, 256 k-points, further k-points of its own for the field's response): 11 s on 4 vCPUs (AMD EPYC).", "pydefect, finite-size charge corrections, 13 runs: 2 s each on 4 vCPUs (Intel Xeon), summing to 26 s.", "Its runs, timed or not, include those on the perfect crystal, and the semilocal search for the defect's structures."]}}